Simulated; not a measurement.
{"formula": "Co3Mn(PO4)4", "space_group": "Pm", "property": "magnetic ground state among collinear orders", "method": {"name": "r²SCAN+U (U = 2.3 eV on Co and 1.7 eV on Mn)", "program": "dft", "known_error": "On oxides and halides with a U in our tests, it told rightly whether a magnet has a net moment or is an antiferromagnet in 158 of 184, missed measured ordered moments by 0.3 μB on average, and gave an order to 10 of 11 that really have none. Its competing phases and elements may have used any of our builds. Put on one zero, their energies agreed within 0.13 meV per atom in nine of ten, but about one magnetic run in fifty ended in another state."}, "notes": ["The moments are spins alone, and a site's is that within a sphere whose radius is about 0.4 of its atom's shortest bond.", "A label such as Co1 counts that element's sites, in the structure's order.", "In our tests on oxides, the gap in r²SCAN with a U missed measured ones by 0.5 eV on average, and was about as often too wide as too narrow."], "caution": "Some of these results are doubtful; see the notes after them.", "values": {"magnetic_order": "antiferromagnetic", "kind_of_order_is_decided_in_this_method": false, "net_moment_μB_per_formula_unit": 0.0, "site_moments_μB": {"Co1": [2.99, -2.99], "Co2": [2.98, -2.98], "Co3": [2.99, -2.99], "Mn": [3.28, -3.28], "O1": [0.13, -0.13], "O2": [0.16, -0.16], "O3": [0.15, -0.15], "O4": [0.11, -0.11], "O6": [0.13, -0.13], "O8": [0.14, -0.14], "O10": [0.04, -0.04], "O12": [0.04, -0.04]}, "list_of_orders": [{"order": "the ground state's order (spins opposed in all of the Co2–Mn pairs at 3.76 Å, all of the Co3–Mn pairs at 5.02 Å and none of the Co1–Co2 pairs at 5.09 Å)", "energy_meV_per_magnetic_atom": -37}, {"order": "spins opposed in all of the Co2–Mn pairs at 3.76 Å, all of the Co3–Mn pairs at 5.02 Å and all of the Co1–Co2 pairs at 5.09 Å", "energy_meV_per_magnetic_atom": -36}, {"order": "spins opposed in all of the Co2–Mn pairs at 3.76 Å, none of the Co3–Mn pairs at 5.02 Å and none of the Co1–Co2 pairs at 5.09 Å", "energy_meV_per_magnetic_atom": -33}, {"order": "Co opposed to Mn (spins opposed in all of the Co2–Mn pairs at 3.76 Å, all of the Co3–Mn pairs at 5.02 Å and none of the Co1–Co2 pairs at 5.09 Å)", "energy_meV_per_magnetic_atom": -21}, {"order": "parallel spins", "energy_meV_per_magnetic_atom": 0}]}, "structure": {"cell": {"a": 4.781, "b": 5.83, "c": 9.62, "beta": 90.06}, "sites": [["Co", "1a", 0, 0, 0], ["Co", "1a", 0.3885, 0, 0.5059], ["Co", "1b", 0.4974, 0.5, 0.9604], ["Mn", "1b", 0.8703, 0.5, 0.4511], ["P", "1a", 0.5622, 0, 0.8241], ["P", "1a", 0.8401, 0, 0.3217], ["P", "1b", 0.0602, 0.5, 0.138], ["P", "1b", 0.3352, 0.5, 0.6366], ["O", "1a", 0.1528, 0, 0.3502], ["O", "1a", 0.2482, 0, 0.8524], ["O", "1a", 0.6062, 0, 0.6668], ["O", "1a", 0.7926, 0, 0.1649], ["O", "1b", 0.1065, 0.5, 0.2953], ["O", "1b", 0.2958, 0.5, 0.7947], ["O", "1b", 0.651, 0.5, 0.6102], ["O", "1b", 0.7461, 0.5, 0.1099], ["O", "2c", 0.2122, 0.2939, 0.0686], ["O", "2c", 0.1862, 0.2925, 0.5686], ["O", "2c", 0.713, 0.2065, 0.8933], ["O", "2c", 0.6871, 0.2053, 0.3918]], "relaxed_in": "r²SCAN+U (U = 2.3 eV on Co and 1.7 eV on Mn)", "starting_structure": "a calculated one from the Materials Project"}, "ground_state": {"method": "r²SCAN+U", "program": "dft", "energy_above_hull_meV_per_atom": 45}, "notes_on_the_results": {"notes": ["By their coarse meshes of k-points, the list's energies can be several meV off.", "Spins are opposed in all of the Co2–Mn pairs at 3.75 Å and in all of the Co1–Co3 pairs at 3.78 Å.", "This is the lowest state found from 36 collinear starts. The list's distances and energies, per Co or Mn atom, are from rougher runs with fewer k-points, on the structure relaxed from parallel spins. With the two compared states relaxed and with the full k-points, this state lies 39 meV per Co or Mn atom below parallel spins. The list leaves out further states, from −33 up.", "The electrons with a U may settle in several states, and this is the lowest that a search found in this cell."]}}